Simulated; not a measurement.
{"step": "Mo((CH3)3CN)2Cl2* + B* → Mo((CH3)3CN)2Cl* + BCl*", "face": "Mo(110)", "about": "Part of a network of reactions for the thermal atomic layer deposition of Mo on itself. The slab was cut from the crystal at rev-vdW-DF2's lattice (a = 3.149 Å), and is 6.7 Å thick, with its lowest 50% of atoms held. In rev-vdW-DF2's tests of this slab with Cl, CO and an adatom, a finer k-mesh than the energies' moved an energy of adsorption by up to 0.03 eV (1.5%), a wider cell (where the site was the same) by 0.02 eV (0.8%), and more held layers by 0.02 eV (0.9%), where the percentages are of those energies' mean size. ", "method": "Plane-wave PAW DFT in our DFT code. rev-vdW-DF2 made the structures and vibrations, from starts that learned potentials proposed, and r²SCAN+rVV10, optB88-vdW and RPBE are single points on those structures. optB88-vdW is close kin to rev-vdW-DF2, so their agreement shows little, and RPBE has no dispersion, so it binds large fragments too weakly. A star marks what is adsorbed. Each fragment is alone in its cell on a clean face, where a film that grows is crowded and rough. Energies are electronic, with no zero-point energy unless they say so. The slab is Mo100, with its lowest 50 atoms held, in a cell of 1.75 nm² by 25 Å, with a dipole correction. Its k-mesh is 2×2 shifted for structures and 3×3 for energies, which are extrapolated from a Gaussian smearing of 0.2 eV. Each energy had a search for lower electronic states. rev-vdW-DF2's also tested for a magnet, and the other methods have spin only where it found one. Wavenumbers are with the slab held still, so by the reduced mass the stretch of a bond to one of its atoms is too low, by up to about half where that atom is much the lighter. Reactants and products are each at their lowest found, and apart, from runs that aren't among those timed here. For a metal complex that any cycle doses, a whole silane, H2, O2, O3 and N2O, that is only among the forms in which it lands from the gas. Atoms count as bonded within 1.22 times the sum of their covalent radii plus 0.1 Å, and hollows of different stacking aren't told apart.", "search": "The learned potential PET-MAD began 18 scans and 40 guesses with the bonds half made, and refined the lowest, which it also tried at 24 other places. Another learned potential climbed from 32 copies of the lowest tops. A second search began from a low pose of Mo((CH3)3CN)2Cl2* that DFT had relaxed. DFT tried 2 of the lowest paths, and a lower one may exist. Moves between sites and conformers are taken to be faster than the step. One calculator jumped between all these structures, which is the likely cause of any warning on its trajectory's energy.", "known_errors": ["Against 15 barriers of small molecules on Ru, Rh, Ir and NiAl, derived from measurements (three are those of functionals that match molecular beams, one of them RPBE), the mean absolute error was 0.41 eV (46% of the mean size) in rev-vdW-DF2, 0.50 (55%) in r²SCAN+rVV10, 0.35 (39%) in optB88-vdW and 0.16 (18%) in RPBE. On average rev-vdW-DF2 put the 7 from the gas 0.56 eV (77%) too low, the 5 splittings on the surface 0.29 eV (31%) too low and the 3 recombinations 0.28 eV (22%) too high. In rev-vdW-DF2, 29 differences between them of over 0.2 eV (0.87 on average) were 58% off, and 86% had the right sign. So rev-vdW-DF2 missed our pass mark (0.2 eV and 25%, with differences under 50% off and 85% right in sign). RPBE met it. Trends between faces are barely tested. No measured case had a halogen, a precursor or a large ligand, or was on Mo or a silicide.", "In all 26 whole reactions that were checked against tabulated enthalpies (of metal halides, carbonyls and RuO₄), all four methods put the way from the gaseous precursor to the film too far uphill, by a mean 1.6 to 1.9 eV a molecule (47% to 57% of the mean size). Their spread doesn't show this error, and how it's shared among the steps is unknown.", "A random 162 steps were searched again on PET-MAD alone, about three times as hard and from another seed. In rev-vdW-DF2 its top was over 0.1 eV lower (about 14% of a typical barrier) in 24, and that much higher in 11. Only 10 of the lower ones were converged saddles that lead to the products, and those were at most 0.5 eV lower.", "As a test of the program alone, VASP made r²SCAN+rVV10 single points on the same structures for 1099 steps of smaller fragments without spin. Its barriers differed from our DFT code's by a mean 0.004 eV (0.6% of their mean size), and by at most 0.03."], "outcome": "The top is a saddle that was converged on DFT's forces, with a negative curvature along its mode. DFT relaxations from its two sides gave the structures before and after it. Those could stop at 0.05 eV/Å, so either may be a shelf and no true minimum.", "top_above_the_reactants_eV": {"rev-vdW-DF2": 1.05, "r²SCAN+rVV10": 1.09, "optB88-vdW": 1.19, "RPBE": 1.59, "range": "0.54 eV, 44% of their mean size (0.14 eV without RPBE)"}, "reaction_energy_eV": {"rev-vdW-DF2": 0.55, "r²SCAN+rVV10": 0.69, "optB88-vdW": 0.59, "RPBE": 0.32, "range": "0.37 eV, 69% of their mean size (0.14 eV without RPBE)", "signs": "agree"}, "rates": {"about": "By transition-state theory, at kT/h over the highest in free energy of the top and the two sides, with no tunnelling, diffusion or count of equivalent paths. Where two fragments meet, a constant is per site, and is to be multiplied by both coverages. The adsorbate's atoms vibrate harmonically on a rigid slab, with imaginary modes and those under 50 cm⁻¹ raised to that, which understates the entropy of what is loosely bound.", "°C": [200, 300, 400], "forward": {"rev-vdW-DF2_zero_point_change_to_the_top_eV": -0.07, "rev-vdW-DF2_prefactor_over_the_top_at_300_°C_per_s": "1.7e+12", "log10_rate_constant_per_s": {"rev-vdW-DF2": [1.7, 3.6, 4.9], "r²SCAN+rVV10": [1.3, 3.2, 4.6], "optB88-vdW": [0.2, 2.3, 3.9], "RPBE": [-4.0, -1.1, 0.9], "range": [5.7, 4.7, 4.0], "range_without_RPBE": [1.5, 1.3, 1.0]}}, "backward": {"rev-vdW-DF2_zero_point_change_to_the_top_eV": -0.03, "rev-vdW-DF2_prefactor_over_the_top_at_300_°C_per_s": "2.2e+11", "log10_rate_constant_per_s": {"rev-vdW-DF2": [6.4, 7.2, 7.9], "r²SCAN+rVV10": [7.3, 8.0, 8.6], "optB88-vdW": [5.2, 6.3, 7.1], "RPBE": [-1.8, 0.5, 2.1], "range": [9.1, 7.5, 6.5], "range_without_RPBE": [2.1, 1.7, 1.5]}}}, "in_rev-vdW-DF2": {"apart": {"Mo((CH3)3CN)2Cl2*": "Mo to 3 Mo; N to 1 Mo (×2); Cl to 3 Mo (×2)", "B*": "B to 4 Mo", "Mo((CH3)3CN)2Cl*": "Mo to 4 Mo; N to 1 Mo; N to 2 Mo; Cl to 2 Mo", "BCl*": "B to 4 Mo"}, "along_the_path": {"before": {"eV_against_the_top_on_the_structures_mesh": -0.68, "parting_Mo1–Cl30_Å": 2.53, "forming_Cl30–B32_Å": 3.25, "bonded": "Mo to 4 Mo; N to 2 Mo; N to 3 Mo; Cl to 2 Mo (×2); B to 4 Mo"}, "top": {"eV_against_the_top_on_the_structures_mesh": 0.0, "parting_Mo1–Cl30_Å": 3.62, "forming_Cl30–B32_Å": 2.26, "bonded": "Mo to 4 Mo; N to 2 Mo; N to 3 Mo; Cl to 2 Mo (×2); B to 4 Mo"}, "after": {"eV_against_the_top_on_the_structures_mesh": -0.55, "parting_Mo1–Cl30_Å": 5.49, "forming_Cl30–B32_Å": 1.8, "bonded": "Mo to 4 Mo; N to 2 Mo; N to 3 Mo; Cl to 2 Mo; B to 4 Mo"}}, "at_the_top": {"bonds_to_the_slab_Å": {"Mo1–Mo(s)": [2.51, 2.52, 2.75, 2.98], "N15–Mo(s)": [2.1, 2.27], "N29–Mo(s)": [2.15, 2.24, 2.4], "Cl30–Mo(s)": [2.65, 2.67], "Cl31–Mo(s)": [2.6, 2.67], "B32–Mo(s)": [2.08, 2.16, 2.29, 2.74]}, "own_bonds_Å": {"C2–C6": 1.53, "C6–C7": 1.54, "C6–C11": 1.53, "Mo1–N15": 2.08, "C6–N15": 1.51, "C16–C20": 1.54, "C20–C21": 1.53, "C20–C25": 1.53, "Mo1–N29": 2.14, "C20–N29": 1.51, "Mo1–Cl31": 2.59, "Cl30–B32": 2.26}, "bader_charge_e": -2.76, "bader_charges_e": {"Mo1": 0.82, "C2": -0.08, "C6": 0.32, "C7": 0.01, "C11": 0.01, "N15": -1.19, "C16": -0.03, "C20": 0.32, "C21": -0.03, "C25": -0.0, "N29": -1.22, "Cl30": -0.57, "Cl31": -0.63, "B32": -0.49}, "work_function_eV": {"clean": 4.84, "with_it": 3.8}, "d_band_centre_of_the_bonded_atoms_when_clean_eV": -0.2, "largest_move_of_a_slab_atom_Å": 0.26, "wavenumbers_cm-1": "177i 73 76 82 89 99 104 108 122 130 134 140 164 172 186 203 209 218 222 223 231 247 250 259 279 287 308 347 359 374 380 389 446 467 473 488 501 519 532 539 747 753 847 849 873 878 895 899 919 926 977 981 989 996 1123 1127 1186 1188 1199 1201 1287 1298 1330 1343 1358 1367 1391 1396 1406 1417 1419 1424 1430 1433 1440 1447 1461 1462 2677 2691 2802 2864 2873 2904 2909 2959 2963 2969 2980 2982 2989 2996 3019 3023 3029 3039", "structure_Å": "Mo1 0.00 0.00 1.92; C2 -4.21 0.85 2.69; H3 -4.02 1.85 2.25; H4 -4.88 0.22 2.04; H5 -4.79 1.02 3.61; C6 -2.89 0.13 2.97; C7 -2.13 0.99 3.99; H8 -2.69 1.04 4.93; H9 -1.13 0.57 4.24; H10 -1.98 2.01 3.61; C11 -3.20 -1.25 3.56; H12 -2.28 -1.77 3.87; H13 -3.71 -1.89 2.82; H14 -3.85 -1.15 4.44; N15 -2.07 0.00 1.70; C16 0.74 -1.73 4.08; H17 1.44 -0.91 3.84; H18 1.11 -2.17 5.02; H19 -0.26 -1.33 4.30; C20 0.69 -2.79 2.96; C21 2.07 -3.46 2.88; H22 2.04 -4.29 2.13; H23 2.87 -2.74 2.65; H24 2.32 -3.96 3.83; C25 -0.36 -3.85 3.29; H26 -0.30 -4.69 2.58; H27 -0.19 -4.26 4.30; H28 -1.38 -3.44 3.24; N29 0.38 -2.09 1.65; Cl30 3.60 -0.16 2.28; Cl31 0.45 2.53 2.29; B32 5.62 -0.08 1.27; Mo(s) -1.15 -1.38 0.17; Mo(s) -1.94 1.29 0.06; Mo(s) 1.63 -1.28 0.11; Mo(s) 0.88 1.38 0.00; Mo(s) -0.10 -3.82 0.05; Mo(s) 4.40 -1.35 0.03; Mo(s) 3.57 1.28 0.06; Mo(s) -0.15 3.89 0.08; Mo(s) 7.16 -1.29 0.08; Mo(s) 6.30 1.41 -0.02"}}, "notes": ["Whatever has over nine atoms other than H is in a wider cell than the rest. Each energy is taken against its own cell's clean slab."], "run_times": ["a search for a fragment's poses with the learned potential PET-MAD (131 atoms): 2,173 s on 16 vCPUs (AMD EPYC).", "a search for a step's saddles with the learned potential PET-MAD, 2 runs (132 atoms): 1,818 to 4,048 s each on 16 vCPUs (Intel Xeon).", "rev-vdW-DF2 search for a saddle and its ends in our DFT code, with the learned potential PET-MAD choosing the steps, 2 runs (132 atoms): 2,107 to 3,108 s each on 16 vCPUs (AMD EPYC).", "rev-vdW-DF2 relaxation of a slab in our DFT code (100 atoms): 112 s on 16 vCPUs (AMD EPYC).", "rev-vdW-DF2 single point on a slab in our DFT code, with a search for lower electronic states, 2 runs (100 atoms): 64 to 610 s each on 16 vCPUs (AMD EPYC).", "r²SCAN+rVV10 single point on a slab in our DFT code, with a search for lower electronic states, 2 runs (100 to 132 atoms): 253 to 1,818 s each on 16 vCPUs (AMD EPYC, Intel Xeon).", "optB88-vdW single point on a slab in our DFT code, with a search for lower electronic states, 2 runs (100 to 132 atoms): 78 to 132 s each on 16 vCPUs (AMD EPYC).", "RPBE single point on a slab in our DFT code, with a search for lower electronic states, 2 runs (100 to 132 atoms): 63 to 129 s each on 16 vCPUs (AMD EPYC).", "searches for saddles and their ends with a learned potential, and not DFT (132 atoms): 23 s on one shared H100.", "a run of our DFT code that needed more memory (132 atoms): 400 s on 16 vCPUs (AMD EPYC).", "rev-vdW-DF2 single point on a slab in our DFT code, with a search for lower electronic states (132 atoms): 1,357 s on 32 vCPUs (Intel Xeon).", "rev-vdW-DF2 force constants of an adsorbate by finite differences in our DFT code, 6 runs (132 atoms): 1,108 to 4,083 s each on 16 vCPUs (AMD EPYC, Intel Xeon)."]}